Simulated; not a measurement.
{"formula": "Ag2TeS3", "space_group": "Cc", "property": "self-trapping of a carrier as a small polaron", "of": {"carrier": "hole"}, "method": {"name": "r²SCAN supercell at one k-point, searched from several distortions in PBEsol, with the carrier's self-interaction avoided by taking its energy from an orbital of the distorted, neutral cell and its forces from a run with a twentieth of it", "program": "VASP 6.6.1, with our DFT code for the permittivities", "known_error": "In 34 cases in oxides and halides, of which only three were free holes, it agreed with measurement on whether a carrier traps itself."}, "notes": ["Only a few of the crystal's bonds and sites were distorted, so a trap elsewhere isn't ruled out.", "The values leave out spin–orbit coupling.", "The remaining notes are on the crystal's structure and ground state.", "r²SCAN puts Cu's and Ag's filled d levels too high, so such a compound's gap is typically 0.6 to 1.1 eV too narrow, and can close."], "structure": {"cell": {"a": 6.832, "b": 11.562, "c": 7.987, "beta": 115.79}, "sites": [["Ag", "4a", 0, 0.0499, 0], ["Ag", "4a", 0.004, 0.2808, 0.455], ["Te", "4a", 0.0149, 0.3954, 0.9857], ["S", "4a", 0.2308, 0.2287, 0.1007], ["S", "4a", 0.2598, 0.4601, 0.6801], ["S", "4a", 0.281, 0.128, 0.6375]], "relaxed_in": "r²SCAN", "starting_structure": "a measured one from the Crystallography Open Database"}, "values": {"trapping_energy_eV": 0.0}, "ground_state": {"method": "r²SCAN", "program": "our DFT code", "energy_above_hull_meV_per_atom": 0, "magnetic_order": "none"}, "notes_on_the_results": {"notes": ["The supercell has 48 atoms, and its images lie 11.4 Å apart. In that cell, at one mean-value k-point, away from Γ, VASP relaxed seven starting distortions with PBEsol, in which none bound the hole, and then the likeliest of them with r²SCAN. In r²SCAN, at that k-point, the undistorted cell's highest filled orbital is 50% on S and 48% on Ag, counting only what lies within spheres about the atoms.", "No self-trapped hole was found. From the likeliest starting structure it spread too far to count as localised in both functionals, even when the forces that it exerts on the atoms were artificially increased. So the trapping energy is given as 0. A large polaron, wider than the cell, isn't ruled out.", "A starting distortion around a single atom was calculated for S, Ag and Te. A lower state may have been missed, since the starting structures covered two of the three sites of S."]}, "run_times": {"this_property": ["Our DFT code, r²SCAN single point (12 atoms, 36 k-points): 12 s on 4 vCPUs (Intel Xeon).", "Our DFT code, r²SCAN DFPT Γ-point phonons, permittivity and Born charges with their ground state (12 atoms, 63 k-points, further k-points of its own for the field's response): 84 s on 16 vCPUs (AMD EPYC).", "pydefect, finite-size charge corrections, 2 runs: 3 s each on 4 vCPUs (AMD EPYC)."]}}